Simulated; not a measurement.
{"conductor": "Al (fcc)", "space_group": "Fm-3m (225)", "shape": "a free-standing (100) film", "atoms_in_the_bare_cut's_repeat": "Al4", "nominal_thickness_nm_at_r²SCAN's_lattice": 0.8, "series": ["The (100) films of Al (fcc)", "Conductors' bare films of about 0.7 nm in thickness"], "about": "The ballistic conductance counts the channels that are open along the current, with the atoms at rest. It's the most that this perfect periodic structure could pass, with ideal contacts, and isn't a resistivity: a real line conducts far less once it's longer than a mean free path, and roughness can scatter its surface's states most.", "method": "Plane-wave PAW DFT in VASP, in r²SCAN, PBEsol and RPBE, at 450 eV, with the datasets Al, about 15 Å of vacuum and no dipole correction. The structure is r²SCAN's, and in PBEsol and RPBE it's scaled evenly to that method's own bulk volume, without being relaxed again. The self-consistent run, which gives the work function, has a Gaussian smearing of 0.06 eV, and k-points that span 96 Å or more. In its fixed potential we took the bands and their slopes at 403 k-points in r²SCAN, on a mesh that is 2 times as fine near the Fermi level. Our own script then continued each level linearly across its cell of that mesh, found the chemical potential at 300 K, and averaged the number of open channels over the electrons' energies. The bulk's values are calculated likewise, along the same direction. The nominal thickness is that of a layer that holds the conductor's atoms at the bulk's mean volume for an atom. The excess energy is at 0 K, over as much of the bulk crystal as its atoms make. 1 fΩ m² is 10⁻¹⁵ Ω m², and one quantum is 77.5 µS.", "structure_found_by": "It's a flat cut through the crystal. It keeps r²SCAN's bulk lattice along its plane, in the shortest repeat. PBEsol relaxed all its atoms, both as cut and from a shaken start with no symmetry. The shaken one ended no lower, to within 4 meV, so r²SCAN then relaxed the other. Longer repeats and other packings weren't searched, so it needn't be the lowest form, and a real film might reconstruct or break up. r²SCAN's relaxation has 0.1 eV of smearing, and k-points that span 40 Å or more. With those it also tried a start with parallel moments and one with mixed signs. No moment of 0.1 μB stayed that lowers the cell by 3 meV, so the final runs start with no spin.", "tests": "Our sums gave free electrons' exact conductance within 1% in one, two and three dimensions, but they can miscount at a node or a small gap, usually upwards, unless the mesh there is very fine. Several metals' bulk conductances are within about 1% of those that a second code, our DFT code, gave by another method, and CoSi's and CuAl2's within 3%. A finer mesh moved most tested bulks' by at most about 1%. In seven films, of Cu, Ru, Mo, NiAl, MoP, CoSi and NbAs, a cutoff of 600 eV, 5 Å more vacuum, denser k-points or a finer mesh for the bands moved r²SCAN's conductance by at most 1.1%, its excess energy by 0.4% and its work function by 0.03 eV (0.7%). ", "lab_check": "The conductance hasn't been checked against measurements. The work functions missed our check, on 24 clean faces of ten elements, in films of 1.5 nm or more, against Derry, Kern and Worth's recommended values (as arXiv:1902.07811 quotes them). On average r²SCAN's were 0.28 eV (5.9%) off, PBEsol's 0.20 eV (4.2%) and RPBE's 0.41 eV (8.7%), mostly too low, where our mark was 5%. Their changes between faces were 38 to 43% off, against a mark of 35%, though about 89% had the right sign.", "results": {"r²SCAN": {"ballistic_conductance_along": {"[011]": {"in_quanta_of_2e2_over_h_per_nm_of_width": 15.2, "per_area_of_the_cross_section_per_fOhm_m2": 1.48, "the_bulk's_per_fOhm_m2": 1.37, "over_the_bulk's": 1.08, "quanta_with_the_chemical_potential_shifted_by_eV": {"-0.2": 15.6, "-0.1": 15.6, "+0.1": 14.9, "+0.2": 14.5}, "conductivity_over_the_bulk's_if_all_states_had_one_lifetime": 1.01}, "[001]": {"in_quanta_of_2e2_over_h_per_nm_of_width": 16.1, "per_area_of_the_cross_section_per_fOhm_m2": 1.56, "the_bulk's_per_fOhm_m2": 1.48, "over_the_bulk's": 1.06, "quanta_with_the_chemical_potential_shifted_by_eV": {"-0.2": 16.3, "-0.1": 16.3, "+0.1": 15.7, "+0.2": 15.4}, "conductivity_over_the_bulk's_if_all_states_had_one_lifetime": 1.01}}, "density_of_states_at_the_chemical_potential_per_eV_and_atom_of_the_conductor": 0.384, "the_bulk's_density_of_states": 0.375, "work_function_eV": 4.39, "excess_energy_eV_per_atom": 0.272, "excess_energy_per_nominal_surface_J_m2": 1.1}, "PBEsol": {"lengths_scaled_by": 1.0072, "ballistic_conductance_along": {"[011]": {"in_quanta_of_2e2_over_h_per_nm_of_width": 15.7, "per_area_of_the_cross_section_per_fOhm_m2": 1.51, "the_bulk's_per_fOhm_m2": 1.46, "over_the_bulk's": 1.04, "quanta_with_the_chemical_potential_shifted_by_eV": {"-0.2": 15.2, "-0.1": 15.6, "+0.1": 16.0, "+0.2": 16.2}, "conductivity_over_the_bulk's_if_all_states_had_one_lifetime": 0.97}, "[001]": {"in_quanta_of_2e2_over_h_per_nm_of_width": 16.4, "per_area_of_the_cross_section_per_fOhm_m2": 1.58, "the_bulk's_per_fOhm_m2": 1.55, "over_the_bulk's": 1.02, "quanta_with_the_chemical_potential_shifted_by_eV": {"-0.2": 15.6, "-0.1": 16.2, "+0.1": 16.7, "+0.2": 16.9}, "conductivity_over_the_bulk's_if_all_states_had_one_lifetime": 0.97}}, "density_of_states_at_the_chemical_potential_per_eV_and_atom_of_the_conductor": 0.427, "the_bulk's_density_of_states": 0.405, "work_function_eV": 4.34, "excess_energy_eV_per_atom": 0.277, "excess_energy_per_nominal_surface_J_m2": 1.1}, "RPBE": {"lengths_scaled_by": 1.0187, "ballistic_conductance_along": {"[011]": {"in_quanta_of_2e2_over_h_per_nm_of_width": 15.7, "per_area_of_the_cross_section_per_fOhm_m2": 1.49, "the_bulk's_per_fOhm_m2": 1.44, "over_the_bulk's": 1.04, "quanta_with_the_chemical_potential_shifted_by_eV": {"-0.2": 14.9, "-0.1": 15.4, "+0.1": 15.9, "+0.2": 16.1}, "conductivity_over_the_bulk's_if_all_states_had_one_lifetime": 0.952}, "[001]": {"in_quanta_of_2e2_over_h_per_nm_of_width": 16.3, "per_area_of_the_cross_section_per_fOhm_m2": 1.55, "the_bulk's_per_fOhm_m2": 1.53, "over_the_bulk's": 1.02, "quanta_with_the_chemical_potential_shifted_by_eV": {"-0.2": 15.3, "-0.1": 15.9, "+0.1": 16.6, "+0.2": 16.7}, "conductivity_over_the_bulk's_if_all_states_had_one_lifetime": 0.952}}, "density_of_states_at_the_chemical_potential_per_eV_and_atom_of_the_conductor": 0.444, "the_bulk's_density_of_states": 0.411, "work_function_eV": 4.22, "excess_energy_eV_per_atom": 0.225, "excess_energy_per_nominal_surface_J_m2": 0.87}}, "agreement_on_the_conductance_per_area": {"[011]": {"range_across_methods_as_percent_of_their_mean": 2, "it_is": "above the bulk's in every method"}, "[001]": {"range_across_methods_as_percent_of_their_mean": 2, "it_is": "within 3% of the bulk's in at least one method"}}, "inside_the_film": {"about": "In r²SCAN. The shares of the conductance along [011] weigh each state by its projections on the atoms' spheres, which favour d orbitals.", "layers": 4, "spacings_of_the_top_layers_in_the_bulk_and_here_A": [[1.994, 2.047], [1.994, 2.068], [1.994, 2.047]], "percent_of_the_conductance_by_layer_from_the_top": [["Al", 27.4], ["Al", 22.6], ["Al", 22.6], ["Al", 27.4]]}, "structure_in_r²SCAN": {"repeat_A": [[2.8202, 0.0, 0.0], [0.0, 2.8202, 0.0]], "currents'_directions": {"[011]": [1.0, 0.0, 0.0], "[001]": [0.707, 0.707, 0.0]}, "atoms_A": [["Al", 1.41, 1.41, 7.418], ["Al", 0.0, 0.0, 9.466], ["Al", 1.41, 1.41, 11.534], ["Al", 0.0, 0.0, 13.582]]}, "run_times": ["r²SCAN relaxation of a bulk crystal, in VASP, 2 runs (1 atoms): 12 to 28 s each on 16 vCPUs (AMD EPYC).", "r²SCAN bands of a bulk crystal, in VASP (1 atoms): 173 s on 16 vCPUs (AMD EPYC).", "PBEsol relaxation of a bulk crystal, in VASP, 2 runs (1 atoms): 6 to 7 s each on 16 vCPUs (AMD EPYC).", "PBEsol bands of a bulk crystal, in VASP (1 atoms): 65 s on 16 vCPUs (AMD EPYC).", "RPBE relaxation of a bulk crystal, in VASP, 2 runs (1 atoms): 6 to 8 s each on 16 vCPUs (AMD EPYC).", "RPBE bands of a bulk crystal, in VASP (1 atoms): 56 s on 16 vCPUs (AMD EPYC).", "PBEsol relaxation of a film, in VASP, 2 runs (4 atoms): 20 to 35 s each on 16 vCPUs (AMD EPYC, Intel Xeon).", "r²SCAN relaxation of a film, in VASP (4 atoms): 47 s on 16 vCPUs (Intel Xeon).", "r²SCAN single point of a film, in VASP, 2 runs (4 atoms): 67 to 89 s each on 16 vCPUs (Intel Xeon).", "r²SCAN bands of a film, in VASP (4 atoms): 378 s on 16 vCPUs (AMD EPYC).", "r²SCAN single point of a bulk crystal, in VASP (1 atoms): 208 s on 16 vCPUs (Intel Xeon).", "PBEsol bands of a film, in VASP (4 atoms): 107 s on 16 vCPUs (Intel Xeon).", "PBEsol single point of a bulk crystal, in VASP (1 atoms): 45 s on 16 vCPUs (AMD EPYC).", "RPBE bands of a film, in VASP (4 atoms): 88 s on 16 vCPUs (AMD EPYC).", "RPBE single point of a bulk crystal, in VASP (1 atoms): 91 s on 16 vCPUs (AMD EPYC)."]}